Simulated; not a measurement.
{"material": "amorphous Al₀.₇Si₀.₃O₁N₀.₄₃ on GaN", "family": "amorphous insulators on GaN and silicon carbide", "design": {"channel": "GaN", "host": "Al", "guest": "Si", "share": 0.3, "nitrogen": 0.3}, "what": "one cell of amorphous Al₀.₇Si₀.₃O₁N₀.₄₃", "formula": "Al37N23O53Si16", "method": "Quenched from the melt with the learned potential PET-MAD, which also gave the vibrations, and relaxed with its cell in r²SCAN (our DFT code). The gap with vibrations is from one snapshot, so its difference from the gap at rest is noisy. A gap is at Γ. It passes over one filled level for every 20 anions, and up to as many empty ones that are spread over fewer than ten atoms. The optical permittivity is from r²SCAN in VASP.", "check_against_measurements": {"summary": "Barriers for holes were compared with 18 photoemission values from three groups, mostly of simple oxides on GaN. A change of insulator within one group's values was 0.63 eV off, against 1.03 eV for predicting no change, but among the metal oxides alone it was hardly better than predicting no change. Barriers for electrons failed the same check (1.6 eV off, no better than no change), and oxynitrides, the interface's own dipole and the other properties are unchecked.", "properties": {"barrier for holes": {"bar": "missed, with an error in a change of 0.63 eV, where 0.5 was allowed and predicting no change gives 1.03", "least_change_taken_as_resolved": "0.65 eV"}}, "failed": {"barrier for electrons": "an error in a change of 1.63 eV, against a bar of 0.50 and 1.60 for predicting no change"}}, "known_limit": "Against 12 measured cases on GaN and SiC, ten of this method's conduction edges were within about 0.8 eV, as often high as low. MgO's was about 3 eV too low, and that of an oxide of Al and Ti 1.5 eV too high. So a change in the barrier for electrons between insulators was no better than predicting none.", "caveats": ["By our own rule, a cell is partly crystallised if its cations' strongest Bragg peak is over half a perfect crystal's. Glassy ones have 0.15 to 0.4 of it, and some lie between.", "The hybrid's gaps of these glasses can miss those of real films by about 2 eV either way. Silica's is 9.9 eV against a measured 8.9 (Afanas'ev and Stesmans, 2000), and MgO's barriers on GaN are 2.3 eV for holes and 0.1 for electrons, against a measured 1.2 and 2.8 (Supardan and colleagues, 2019)."], "quench_ps": 13.8, "partly_crystallised": false, "gap_ev": {"r2scan": 3.779, "hse06": 4.713, "dielectric_dependent_pbe0": 6.338, "dielectric_dependent_pbe0_with_vibrations": 5.888}, "cations": {"Al": {"anions_around": 4.27, "median_bond_angstrom": 1.837}, "Si": {"anions_around": 4.0, "median_bond_angstrom": 1.682}}, "largest_force_left_ev_angstrom": 0.023, "structure_from_learned_potential": {"lattice_angstrom": [[11.76, 0.0, 0.0], [0.0, 11.76, 0.0], [0.0, 0.0, 11.76]], "sites_fractional": [["O", 0.1417, 0.5392, 0.5505], ["O", 0.2945, 0.1288, 0.8224], ["O", 0.7461, 0.6638, 0.142], ["O", 0.3595, 0.3829, 0.8047], ["Al", 0.1189, 0.6443, 0.4582], ["O", 0.0837, 0.1443, 0.698], ["O", 0.2488, 0.9193, 0.4741], ["O", 0.0587, 0.1046, 0.4349], ["O", 0.7139, 0.2292, 0.7628], ["Al", 0.5806, 0.8006, 0.3691], ["Si", 0.3289, 0.4416, 0.2119], ["Si", 0.1881, 0.6202, 0.2401], ["Si", 0.5848, 0.1544, 0.1647], ["Al", 0.4227, 0.5454, 0.0265], ["Al", 0.0706, 0.7157, 0.7245], ["Al", 0.7205, 0.9452, 0.5024], ["N", 0.6945, 0.4466, 0.2113], ["O", 0.0955, 0.2407, 0.0551], ["Al", 0.7479, 0.3586, 0.0939], ["Al", 0.9884, 0.9064, 0.9426], ["N", 0.8292, 0.1196, 0.3583], ["O", 0.4324, 0.9113, 0.0324], ["O", 0.406, 0.2371, 0.4884], ["N", 0.2636, 0.3274, 0.2792], ["Al", 0.2856, 0.2418, 0.4085], ["Si", 0.3219, 0.0563, 0.2229], ["O", 0.009, 0.0822, 0.2126], ["Si", 0.4469, 0.3646, 0.5168], ["O", 0.6204, 0.8183, 0.9877], ["O", 0.121, 0.5272, 0.3289], ["N", 0.4561, 0.4216, 0.1468], ["Al", 0.7544, 0.0083, 0.2626], ["O", 0.7384, 0.3194, 0.546], ["O", 0.9704, 0.6767, 0.432], ["Si", 0.8698, 0.5841, 0.4541], ["Al", 0.1171, 0.377, 0.3502], ["O", 0.0079, 0.2847, 0.3106], ["N", 0.0545, 0.453, 0.9555], ["N", 0.6678, 0.4787, 0.7471], ["O", 0.4295, 0.7607, 0.3804], ["Al", 0.7112, 0.9499, 0.9817], ["Al", 0.8803, 0.3687, 0.5701], ["O", 0.1954, 0.7185, 0.3465], ["O", 0.7753, 0.8114, 0.7303], ["N", 0.8387, 0.8496, 0.9688], ["O", 0.9001, 0.4237, 0.7072], ["Al", 0.8148, 0.5501, 0.7335], ["O", 0.5346, 0.827, 0.2228], ["Si", 0.7048, 0.5841, 0.244], ["N", 0.7572, 0.6292, 0.888], ["N", 0.8626, 0.8751, 0.5422], ["O", 0.5126, 0.2551, 0.8697], ["Al", 0.6626, 0.3421, 0.6733], ["O", 0.8906, 0.3113, 0.0877], ["Al", 0.8625, 0.7451, 0.8389], ["O", 0.666, 0.9393, 0.3632], ["O", 0.6027, 0.2319, 0.2764], ["Al", 0.5686, 0.3794, 0.2732], ["O", 0.9238, 0.2283, 0.5569], ["N", 0.6258, 0.2472, 0.0564], ["Al", 0.2655, 0.5053, 0.7991], ["Al", 0.3015, 0.8252, 0.3649], ["O", 0.9224, 0.4602, 0.4655], ["O", 0.2177, 0.4248, 0.1122], ["N", 0.1562, 0.4151, 0.7251], ["O", 0.2858, 0.9254, 0.2541], ["Al", 0.0254, 0.4151, 0.8008], ["Al", 0.1784, 0.0552, 0.7889], ["O", 0.7473, 0.4095, 0.9542], ["N", 0.7082, 0.071, 0.5932], ["Al", 0.4581, 0.687, 0.2342], ["Si", 0.479, 0.7959, 0.98], ["O", 0.0492, 0.9259, 0.09], ["O", 0.8036, 0.6141, 0.5793], ["N", 0.4552, 0.0857, 0.1913], ["Si", 0.222, 0.8559, 0.5992], ["Si", 0.9877, 0.9338, 0.2176], ["O", 0.5884, 0.6429, 0.3], ["Al", 0.7432, 0.7271, 0.0139], ["Al", 0.2377, 0.2686, 0.1107], ["Al", 0.8965, 0.908, 0.6961], ["N", 0.1599, 0.3083, 0.4962], ["O", 0.9687, 0.2777, 0.8696], ["O", 0.3353, 0.7865, 0.6263], ["N", 0.5309, 0.4856, 0.9302], ["Si", 0.1992, 0.4215, 0.5879], ["O", 0.3339, 0.4369, 0.5529], ["O", 0.8731, 0.0548, 0.7453], ["Al", 0.0689, 0.1957, 0.5578], ["Al", 0.7844, 0.1761, 0.5003], ["O", 0.1955, 0.9458, 0.6955], ["Al", 0.5197, 0.9497, 0.146], ["Al", 0.9821, 0.1402, 0.8112], ["O", 0.2321, 0.1077, 0.128], ["N", 0.0615, 0.0487, 0.9103], ["O", 0.9449, 0.6304, 0.759], ["Si", 0.9957, 0.3276, 0.0037], ["N", 0.3306, 0.5834, 0.2366], ["Si", 0.7311, 0.0892, 0.7355], ["N", 0.1035, 0.7734, 0.5704], ["O", 0.7844, 0.6088, 0.3551], ["N", 0.6628, 0.0266, 0.1308], ["O", 0.3522, 0.2719, 0.0112], ["O", 0.4289, 0.7647, 0.8599], ["O", 0.2626, 0.1069, 0.3445], ["N", 0.6805, 0.048, 0.8655], ["O", 0.5192, 0.3641, 0.6375], ["Al", 0.988, 0.8271, 0.4648], ["Al", 0.3626, 0.2465, 0.8608], ["Al", 0.1579, 0.0, 0.3814], ["O", 0.2007, 0.6606, 0.778], ["Al", 0.7593, 0.7573, 0.5924], ["N", 0.1268, 0.6368, 0.1156], ["N", 0.0492, 0.8979, 0.3396], ["O", 0.2808, 0.5427, 0.9539], ["O", 0.8552, 0.9111, 0.2146], ["O", 0.6431, 0.804, 0.5144], ["N", 0.9946, 0.8367, 0.7982], ["O", 0.3949, 0.5724, 0.7365], ["O", 0.4587, 0.6851, 0.0705], ["Al", 0.6407, 0.1939, 0.9049], ["Al", 0.4884, 0.4596, 0.7692], ["O", 0.5115, 0.4159, 0.4073], ["Si", 0.1567, 0.5284, 0.0313], ["Al", 0.3465, 0.7107, 0.751], ["Si", 0.9657, 0.1568, 0.3282], ["Al", 0.0934, 0.0821, 0.0646], ["Al", 0.4977, 0.3368, 0.0129], ["Si", 0.6736, 0.5068, 0.8928]]}, "structure_after_r2scan": {"lattice_angstrom": [[11.73, -0.269, 0.106], [-0.269, 12.004, -0.113], [0.106, -0.113, 11.573]], "sites_fractional": [["O", 0.1468, 0.5372, 0.5487], ["O", 0.2963, 0.1353, 0.8125], ["O", 0.7454, 0.6708, 0.1439], ["O", 0.3621, 0.3859, 0.8031], ["Al", 0.1194, 0.6417, 0.4616], ["O", 0.0842, 0.1406, 0.6943], ["O", 0.2481, 0.9208, 0.4725], ["O", 0.056, 0.1043, 0.436], ["O", 0.7154, 0.2238, 0.7637], ["Al", 0.5785, 0.8019, 0.3698], ["Si", 0.3303, 0.4423, 0.2131], ["Si", 0.1881, 0.6154, 0.2403], ["Si", 0.5866, 0.1574, 0.1654], ["Al", 0.4242, 0.544, 0.0282], ["Al", 0.0731, 0.7174, 0.7283], ["Al", 0.7255, 0.9388, 0.5037], ["N", 0.6963, 0.4533, 0.2117], ["O", 0.0938, 0.2384, 0.056], ["Al", 0.7499, 0.3625, 0.0953], ["Al", 0.9876, 0.9095, 0.9409], ["N", 0.8283, 0.1171, 0.3601], ["O", 0.4314, 0.906, 0.0363], ["O", 0.4018, 0.2413, 0.4881], ["N", 0.2636, 0.3269, 0.2776], ["Al", 0.2829, 0.2438, 0.4069], ["Si", 0.3204, 0.0583, 0.2195], ["O", 0.0107, 0.0788, 0.2138], ["Si", 0.4473, 0.3671, 0.5179], ["O", 0.6196, 0.8204, 0.9869], ["O", 0.1209, 0.5217, 0.3285], ["N", 0.4587, 0.4243, 0.1487], ["Al", 0.7529, 0.0082, 0.2633], ["O", 0.7346, 0.31, 0.5497], ["O", 0.9724, 0.6699, 0.4323], ["Si", 0.8647, 0.5819, 0.454], ["Al", 0.1181, 0.375, 0.3481], ["O", 0.0085, 0.28, 0.3099], ["N", 0.0552, 0.4457, 0.9581], ["N", 0.6723, 0.4735, 0.7504], ["O", 0.4233, 0.7657, 0.3773], ["Al", 0.711, 0.9517, 0.9819], ["Al", 0.8764, 0.367, 0.5701], ["O", 0.1938, 0.7166, 0.3445], ["O", 0.775, 0.8098, 0.7314], ["N", 0.8365, 0.8561, 0.9679], ["O", 0.9024, 0.4264, 0.7077], ["Al", 0.8176, 0.55, 0.7339], ["O", 0.5376, 0.8288, 0.221], ["Si", 0.7019, 0.5895, 0.2447], ["N", 0.7546, 0.6342, 0.8891], ["N", 0.8646, 0.87, 0.5402], ["O", 0.5168, 0.2589, 0.8634], ["Al", 0.6588, 0.3348, 0.6805], ["O", 0.8866, 0.3055, 0.0885], ["Al", 0.8611, 0.7468, 0.8384], ["O", 0.6643, 0.9379, 0.3667], ["O", 0.6031, 0.2388, 0.2772], ["Al", 0.5695, 0.3824, 0.2724], ["O", 0.9222, 0.2309, 0.5601], ["N", 0.625, 0.2494, 0.0548], ["Al", 0.27, 0.5034, 0.7983], ["Al", 0.2979, 0.8295, 0.3585], ["O", 0.9091, 0.4595, 0.4626], ["O", 0.2187, 0.4226, 0.1121], ["N", 0.1575, 0.4136, 0.7255], ["O", 0.2855, 0.9285, 0.2491], ["Al", 0.0243, 0.4106, 0.8018], ["Al", 0.1787, 0.0581, 0.7841], ["O", 0.753, 0.4209, 0.9597], ["N", 0.7102, 0.0631, 0.5945], ["Al", 0.4567, 0.6892, 0.2331], ["Si", 0.4786, 0.7952, 0.9796], ["O", 0.0492, 0.9266, 0.0877], ["O", 0.8015, 0.6143, 0.5823], ["N", 0.4563, 0.0859, 0.19], ["Si", 0.2252, 0.856, 0.5988], ["Si", 0.986, 0.9325, 0.2179], ["O", 0.5842, 0.6467, 0.2994], ["Al", 0.7402, 0.7341, 0.0156], ["Al", 0.2376, 0.2695, 0.1096], ["Al", 0.8977, 0.9053, 0.6962], ["N", 0.1582, 0.3104, 0.4945], ["O", 0.9673, 0.2724, 0.8682], ["O", 0.3368, 0.7901, 0.6246], ["N", 0.5329, 0.4856, 0.9323], ["Si", 0.2, 0.423, 0.5862], ["O", 0.3365, 0.4388, 0.5529], ["O", 0.8724, 0.0494, 0.7479], ["Al", 0.0657, 0.1984, 0.5585], ["Al", 0.7812, 0.1722, 0.5032], ["O", 0.1983, 0.9457, 0.696], ["Al", 0.5186, 0.9509, 0.15], ["Al", 0.983, 0.1371, 0.8114], ["O", 0.2332, 0.1105, 0.1254], ["N", 0.0618, 0.0509, 0.909], ["O", 0.9446, 0.6345, 0.7609], ["Si", 0.9957, 0.3215, 0.0055], ["N", 0.3306, 0.5819, 0.235], ["Si", 0.7321, 0.0851, 0.7375], ["N", 0.1059, 0.7698, 0.5709], ["O", 0.7791, 0.6153, 0.3595], ["N", 0.6634, 0.0323, 0.1327], ["O", 0.3538, 0.2741, 0.0089], ["O", 0.4309, 0.7666, 0.8562], ["O", 0.2604, 0.1081, 0.3439], ["N", 0.676, 0.0469, 0.8682], ["O", 0.5199, 0.3664, 0.6378], ["Al", 0.9906, 0.8195, 0.4637], ["Al", 0.3659, 0.2519, 0.8552], ["Al", 0.1555, 0.0008, 0.3851], ["O", 0.202, 0.6602, 0.7772], ["Al", 0.7564, 0.7537, 0.5923], ["N", 0.1279, 0.6299, 0.1154], ["N", 0.049, 0.8959, 0.3382], ["O", 0.2834, 0.5408, 0.9534], ["O", 0.8519, 0.9127, 0.2159], ["O", 0.6428, 0.7993, 0.5148], ["N", 0.996, 0.8384, 0.7968], ["O", 0.4002, 0.575, 0.7362], ["O", 0.4578, 0.6848, 0.0683], ["Al", 0.6359, 0.1896, 0.9041], ["Al", 0.4932, 0.4654, 0.7683], ["O", 0.5137, 0.4196, 0.4081], ["Si", 0.1589, 0.5224, 0.0322], ["Al", 0.3481, 0.7096, 0.7463], ["Si", 0.9658, 0.1537, 0.3297], ["Al", 0.0932, 0.0826, 0.0652], ["Al", 0.5007, 0.3395, 0.013], ["Si", 0.6769, 0.509, 0.8975]]}, "run_times": ["r²SCAN and HSE06 on the channel's crystal in our DFT code (4 atoms): 11 s on 16 vCPUs (Intel Xeon).", "melt, quench and vibrations of the glass with PET-MAD, 6 runs (129 atoms): 1,195 to 3,846 s each on 4 vCPUs (AMD EPYC, Intel Xeon).", "r²SCAN relaxation of the glass in our DFT code, 6 runs (129 atoms): 140 to 285 s each on 16 vCPUs (AMD EPYC, Intel Xeon).", "levels of the glass in our DFT code, once with HSE06 and twice with dielectric-dependent PBE0, 6 runs (129 atoms): 256 to 453 s each on 16 vCPUs (AMD EPYC, Intel Xeon).", "melt and quench of the insulator on the channel with PET-MAD, 10 runs (305 atoms): 853 to 3,348 s each on 16 vCPUs (AMD EPYC, Intel Xeon).", "r²SCAN relaxation of the stack in our DFT code, 10 runs (395 atoms): 332 to 582 s each on 16 vCPUs (AMD EPYC, Intel Xeon)."]}